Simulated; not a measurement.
{"formula": "Y4Ni3Ru", "space_group": "P4/mmm", "property": "relaxed structure and formation energy", "method": {"name": "r²SCAN", "program": "dft", "known_error": "On alloys and other crystals with few anions or none in our tests, it missed measured formation enthalpies by 0.05 eV per atom and volumes by 1.5% on average. Its competing phases and elements may have used any of our builds. Put on one zero, their energies agreed within 0.13 meV per atom in nine of ten, but about one magnetic run in fifty ended in another state."}, "notes": ["A learned potential took the relaxation's first steps, and DFT finished it. No distortion of lower symmetry was looked for, except any that an order of spins or orbitals brings, so the crystal may be unstable against one.", "The hull is built from a list of measured and predicted phases of these elements, in the same method. Most of those were relaxed by a learned potential and then loosely by DFT, which in a few left the potential's cell as it was.", "In our tests the cohesive energies of 22 transition metals missed by 0.4 eV per atom on average, and a compound carries its elements' errors in proportion.", "The states at the Fermi level are averaged over about 0.1 eV.", "A label such as Y1 counts that element's sites, in the structure's order.", "The formation energy is relative to hcp Y (ferromagnetic in r²SCAN, unlike the real metal; the moments lower that metal by about 40 meV per Y atom), ferromagnetic fcc Ni and hcp Ru.", "Our list of phases has no other structure of this formula, so none was compared."], "structure": {"cell": {"a": 3.372, "c": 13.54}, "sites": [["Y", "2g", 0, 0, 0.1244], ["Y", "2g", 0, 0, 0.3757], ["Ni", "1c", 0.5, 0.5, 0], ["Ni", "2h", 0.5, 0.5, 0.2477], ["Ru", "1d", 0.5, 0.5, 0.5]], "relaxed_in": "r²SCAN", "before_relaxation": {"source": "a calculated one from the Alexandria database", "space_group": "P4/mmm", "cell": {"a": 3.391, "c": 13.647}, "sites": [["Y", "2g", 0, 0, 0.1242], ["Y", "2g", 0, 0, 0.3759], ["Ni", "1c", 0.5, 0.5, 0], ["Ni", "2h", 0.5, 0.5, 0.2472], ["Ru", "1d", 0.5, 0.5, 0.5]]}}, "values": {"formation_energy_eV_per_atom": -0.333, "energy_above_hull_meV_per_atom": 31, "cohesive_energy_eV_per_atom": 4.92, "band_gap_eV": 0.0, "states_at_fermi_level_per_eV_per_atom": 0.48, "unenhanced_sommerfeld_coefficient_mJ_per_K2_per_mol_of_atoms": 1.13, "density_g_per_cm3": 6.83, "volume_Å3_per_atom": 19.24, "magnetic_order": "none", "dimensions_of_bonding": 3, "is_polar": false, "nearest_neighbours_Å": {"Y–Ni": 2.91, "Y–Ru": 2.92}, "neighbours": {"Y1": "8 Ni (4 at 2.91 and 4 at 2.92 Å) and 6 Y (5 at 3.37 and 1 at 3.40 Å)", "Y2": "4 Ru at 2.92 Å, 4 Ni at 2.95 Å and 6 Y (5 at 3.37 and 1 at 3.40 Å)", "Ni1": "8 Y at 2.92 Å and 6 Ni (2 at 3.35 and 4 at 3.37 Å)", "Ni2": "8 Y (4 at 2.91 and 4 at 2.95 Å), 5 Ni (1 at 3.35 and 4 at 3.37 Å) and 1 Ru at 3.42 Å", "Ru": "8 Y at 2.92 Å, 4 Ru at 3.37 Å and 2 Ni at 3.42 Å"}, "lowest_mixture_of_other_formulas": [{"formula": "YNi", "space_group": "Pnma", "share_of_atoms": 0.5, "formation_energy_eV_per_atom": -0.374, "structure_is_from": "the Materials Project"}, {"formula": "Y2NiRu", "space_group": "P4/mmm", "share_of_atoms": 0.5, "formation_energy_eV_per_atom": -0.353, "structure_is_from": "OQMD"}], "energy_above_that_mixture_meV_per_atom": 31}, "notes_on_the_results": {"notes": ["No lower state came from starting with parallel or opposed spins."]}, "run_times": {"relaxation_and_ground_state": ["The learned potential PET-OMat, first guess at the structure, which DFT may not use (8 atoms): 7 s on 4 vCPUs (Intel Xeon).", "r²SCAN single point, 9 runs: from 9 s (8 atoms, 256 k-points, light settings) to 36 s (16 atoms, 128 k-points, spin-polarised, light settings) on 4 vCPUs (AMD EPYC), summing to 3.0 min.", "r²SCAN single point (16 atoms, 128 k-points, spin-polarised, light settings): 19 s on 16 vCPUs (AMD EPYC).", "r²SCAN relaxation (8 atoms, 256 k-points, 5 steps): 18 s on 4 vCPUs (AMD EPYC).", "r²SCAN relaxation (8 atoms, 576 k-points, 4 steps): 13 s on 16 vCPUs (AMD EPYC).", "r²SCAN single point with band energies (8 atoms, 256 k-points, bands at 162 k-points): 19 s on 4 vCPUs (AMD EPYC).", "Together these used 24 vCPU-minutes."]}}